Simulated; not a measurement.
{"series": "Capture at the levels of F_O–v_O in α-Al₂O₃", "what_changes": "the charge", "about": "These values are gathered from the members' own records, and the series may have further members that aren't given here. A pair of members is compared in the methods that have both. The methods disagree on it if two put it in opposite orders, each by more than any stated margin, and it's otherwise too close to tell if one is within that margin. Signs are counted likewise. A percentage is null where the mean size is within the margin. Agreement between methods doesn't show that they're right.", "quantities": [{"quantity": "the level above the valence band, in eV", "methods_and_checks": ["DFT, in supercells of 120 to 224 sites, with the screened hybrid HSE06, r²SCAN with 1/ε∞ of exact exchange (DD-r²SCAN), the middle-range hybrid HISS and plain r²SCAN. Each has its own band edges and its own curves, along the line between the two charges' minima. A small v is a vacancy. HSE06's levels passed their lab check, missing 55 measured ones, mostly in Si, Ge and GaN, by 0.13 eV on average (10% of the gap), while HISS's and r²SCAN's failed it. HSE06's differences within a host missed by 0.14 eV, nearly their own mean size, its only three in oxides were about 0.4 eV too shallow, and no gate oxide or silicon nitride was checked."], "members": [{"member": "(+2/+1)", "note": "Its own record has further notes."}, {"member": "(+1/0)", "note": "Its own record has further notes."}, {"member": "(0/-1)", "HSE06": 7.05, "DD-r²SCAN": 8.34, "HISS": 7.86, "r²SCAN": 6.39}, {"member": "(-1/-2)", "note": "Its own record has further notes. The search for starts, in HSE06 or r²SCAN, met a state well under its own lowest F_O–v_O(-2), at this charge or another, in which the host had rearranged further or another defect had formed. That state wasn't taken as a start.", "HSE06": 7.92, "DD-r²SCAN": 9.04, "HISS": 8.69, "r²SCAN": 7.13}]}, {"quantity": "the mean of the two charges' relaxation energies, in eV", "methods_and_checks": ["DFT, in supercells of 120 to 224 sites, with the screened hybrid HSE06, r²SCAN with 1/ε∞ of exact exchange (DD-r²SCAN), the middle-range hybrid HISS and plain r²SCAN. Each has its own band edges and its own curves, along the line between the two charges' minima. A small v is a vacancy. These missed their lab check: 20 in HSE06, mostly in GaN, were too large by 0.17 eV on average (53% of their mean), as an offset and not a factor, though changes within a host were good to 28%."], "members": [{"member": "(+2/+1)", "note": "Its own record has further notes."}, {"member": "(+1/0)", "note": "Its own record has further notes. r²SCAN's rests on an extended curve."}, {"member": "(0/-1)", "HSE06": 1.32, "DD-r²SCAN": 1.41, "HISS": 1.41, "r²SCAN": 1.3}, {"member": "(-1/-2)", "note": "Its own record has further notes. HSE06's and r²SCAN's rest on an extended curve.", "HSE06": 1.37, "DD-r²SCAN": 1.51, "HISS": 1.52, "r²SCAN": 1.38}]}, {"quantity": "the classical barrier to capturing an electron, in eV, where the level is in the gap and the curves give one under 2.5", "methods_and_checks": ["DFT, in supercells of 120 to 224 sites, with the screened hybrid HSE06, r²SCAN with 1/ε∞ of exact exchange (DD-r²SCAN), the middle-range hybrid HISS and plain r²SCAN. Each has its own band edges and its own curves, along the line between the two charges' minima. A small v is a vacancy. These missed their lab check: half of 16 in HSE06 were 0.12 to 2.3 eV where the measured activation energy is under 0.09, so a high one doesn't show that the real capture is slow."], "members": [{"member": "(+2/+1)", "note": "Its own record has further notes."}, {"member": "(+1/0)", "note": "Its own record has further notes. DD-r²SCAN's, HISS's and r²SCAN's rest on an extended curve.", "HISS": 0.0}, {"member": "(0/-1)", "r²SCAN": 0.06}, {"member": "(-1/-2)", "note": "Its own record has further notes. r²SCAN's rests on an extended curve."}]}]}